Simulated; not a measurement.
{"formula": "VFeIr2", "space_group": "P4/mmm", "property": "relaxed structure and formation energy", "method": {"name": "r²SCAN", "program": "dft", "known_error": "On magnetic metals in our tests, it missed measured formation enthalpies by 0.08 eV per atom and volumes by 2% on average. Its competing phases and elements may have used any of our builds. Put on one zero, their energies agreed within 0.13 meV per atom in nine of ten, but about one magnetic run in fifty ended in another state."}, "notes": ["A learned potential took the relaxation's first steps, and DFT finished it. No distortion of lower symmetry was looked for, except any that an order of spins or orbitals brings, so the crystal may be unstable against one.", "The values with spin–orbit coupling rest on a further run, with no atom moved and the spins started along c. All the others leave it out.", "The hull is built from a list of measured and predicted phases of these elements, in the same method. Most of those were relaxed by a learned potential and then loosely by DFT, which in a few left the potential's cell as it was.", "In our tests the cohesive energies of 22 transition metals missed by 0.4 eV per atom on average, and a compound carries its elements' errors in proportion.", "The states at the Fermi level are averaged over about 0.1 eV.", "The formation energy is relative to bcc V, ferromagnetic bcc Fe and fcc Ir.", "Our list of phases has no other structure of this formula, so none was compared.", "r²SCAN puts the magnetic metals Cr, Fe and Co too low in energy beside many of their compounds, so one that has been made can seem unstable, most of all where that element is among its competing phases. In our tests, the formation energies of CoSb, Co₂P, Zr₂Co, HfCo₂, FeGe, FeSi and Cr₃Si lay about 0.1 to 0.2 eV per atom above measured ones, but those of Pt's alloys with Cr or Fe (CrPt₃, FePt, FePt₃ and Fe₃Pt) lay about as far below.", "r²SCAN can give a metal moments that are too large, or that the real one lacks, and can choose the wrong order."], "caution": "Some of these results are doubtful; see the notes after them.", "values": {"formation_energy_eV_per_atom": -0.399, "energy_above_hull_meV_per_atom": 42, "cohesive_energy_eV_per_atom": 6.3, "band_gap_eV": 0.0, "states_at_fermi_level_per_eV_per_atom": 0.91, "unenhanced_sommerfeld_coefficient_mJ_per_K2_per_mol_of_atoms": 2.14, "density_g_per_cm3": 15.24, "volume_Å3_per_atom": 13.38, "magnetic_order": "ferrimagnetic", "kind_of_order_is_decided_in_this_method": false, "net_moment_μB_per_formula_unit": 1.84, "formation_energy_with_spin_orbit_eV_per_atom": -0.401, "band_gap_with_spin_orbit_eV": 0.0, "states_at_fermi_level_with_spin_orbit_per_eV_per_atom": 0.93, "dimensions_of_bonding": 3, "is_polar": false, "nearest_neighbours_Å": {"Fe–Ir": 2.64, "V–Ir": 2.64}, "neighbours": {"V": "8 Ir at 2.64 Å and 4 Fe at 2.71 Å [cuboctahedron]", "Fe": "8 Ir at 2.64 Å and 4 V at 2.71 Å [cuboctahedron]", "Ir": "4 V at 2.64 Å, 4 Fe at 2.64 Å and 4 Ir at 2.71 Å [cuboctahedron]"}, "shortest_distances_of_other_pairs_Å": {"V–V": 3.64, "Fe–Fe": 3.64}, "lowest_mixture_of_other_formulas": [{"formula": "Fe3Ir", "space_group": "P4/mmm", "share_of_atoms": 0.333, "formation_energy_eV_per_atom": -0.164, "structure_is_by_analogy": true}, {"formula": "VIr", "space_group": "Cmmm", "share_of_atoms": 0.333, "formation_energy_eV_per_atom": -0.605, "structure_is_from": "the Materials Project"}, {"formula": "VIr3", "space_group": "P6_3/mmc", "share_of_atoms": 0.333, "formation_energy_eV_per_atom": -0.554, "structure_is_from": "the Materials Project"}], "energy_above_that_mixture_meV_per_atom": 42}, "structure": {"cell": {"a": 3.836, "c": 3.637}, "sites": [["V", "1a", 0, 0, 0], ["Fe", "1c", 0.5, 0.5, 0], ["Ir", "2e", 0, 0.5, 0.5]], "relaxed_in": "r²SCAN", "before_relaxation": {"source": "a calculated one from the Alexandria database", "space_group": "P4/mmm", "cell": {"a": 3.811, "c": 3.672}, "sites": [["V", "1a", 0, 0, 0], ["Fe", "1c", 0.5, 0.5, 0], ["Ir", "2e", 0, 0.5, 0.5]]}}, "notes_on_the_results": {"notes": ["The VIr₃ in the mixture lies 19 meV per atom below a measured form, which is in space group Pm-3m (COD 1538096).", "The magnetic order is undecided, since the lowest states are too close to rank with confidence."]}, "run_times": {"relaxation_and_ground_state": ["The learned potential PET-OMat, first guess at the structure, which DFT may not use (4 atoms): 7 s on 4 vCPUs (Intel Xeon).", "r²SCAN single point (4 atoms, 180 k-points, spin-polarised): 12 s on 4 vCPUs (AMD EPYC).", "r²SCAN relaxation (4 atoms, 686 k-points, spin-polarised, 6 steps): 15 s on 4 vCPUs (AMD EPYC).", "r²SCAN relaxation, 4 runs (spin-polarised): from 10 s (8 atoms, 384 k-points, 5 steps) to 19 s (4 atoms, 3,920 k-points, 6 steps) on 16 vCPUs (AMD EPYC), summing to 56 s.", "r²SCAN single point, 13 runs (light settings): from 5 s (4 atoms, 784 k-points) to 33 s (8 atoms, 432 k-points, spin-polarised) on 4 vCPUs (AMD EPYC), summing to 3.5 min.", "r²SCAN single point, 2 runs (8 atoms, 1,960 k-points, spin-polarised): 16 to 18 s each on 16 vCPUs (AMD EPYC).", "r²SCAN single point with band energies (4 atoms, 3,920 k-points, bands at 356 k-points, spin-polarised): 11 s on 16 vCPUs (AMD EPYC).", "r²SCAN single point with density of states (4 atoms, 2,662 k-points, spin-polarised): 22 s on 4 vCPUs (AMD EPYC).", "r²SCAN+SOC single point with density of states (4 atoms, 2,662 k-points): 21 s on 16 vCPUs (AMD EPYC).", "Together these used 50 vCPU-minutes."]}}